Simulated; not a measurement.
{"formula": "C10S2Cl6", "space_group": "Pc", "property": "relaxed structure and formation energy", "method": {"name": "r²SCAN+rVV10", "program": "dft", "known_error": "On crystals of molecules or chains in our tests, it missed measured formation enthalpies by 0.07 eV per atom and volumes by 3% on average. Its competing phases and elements may have used any of our builds. Put on one zero, their energies agreed within 0.13 meV per atom in nine of ten, but about one magnetic run in fifty ended in another state."}, "notes": ["The hull is built from a list of measured and predicted phases of these elements, in the same method. Most of those were relaxed by a learned potential and then loosely by DFT, which in a few left the potential's cell as it was.", "The cohesive energy is relative to free atoms, and not to free molecules.", "A label such as C1 counts that element's sites, in the structure's order.", "Our list of phases has no other structure of this formula, so none was compared.", "In a crystal of molecules, the gap in r²SCAN+rVV10 was typically 35 to 45% narrower than by G₀W₀ in our tests."], "structure": {"cell": {"a": 10.621, "b": 3.775, "c": 17.59, "beta": 120.99}, "sites": [["C", "2a", 0, 0.0169, 0], ["C", "2a", 0.037, 0.2738, 0.1379], ["C", "2a", 0.0927, 0.1359, 0.0875], ["C", "2a", 0.567, 0.3138, 0.0103], ["C", "2a", 0.6369, 0.1858, 0.9682], ["C", "2a", 0.6526, 0.4498, 0.0967], ["C", "2a", 0.7913, 0.1795, 0.0123], ["C", "2a", 0.8056, 0.4559, 0.1408], ["C", "2a", 0.8503, 0.0351, 0.9635], ["C", "2a", 0.882, 0.3095, 0.1009], ["S", "2a", 0.5399, 0.0256, 0.8602], ["S", "2a", 0.7275, 0.1189, 0.3573], ["Cl", "2a", 0.067, 0.1539, 0.4374], ["Cl", "2a", 0.1648, 0.3868, 0.2454], ["Cl", "2a", 0.2779, 0.1071, 0.1301], ["Cl", "2a", 0.379, 0.2995, 0.9557], ["Cl", "2a", 0.5621, 0.388, 0.6466], ["Cl", "2a", 0.8936, 0.3456, 0.7434]], "relaxed_in": "r²SCAN+rVV10", "before_relaxation": {"source": "a calculated one from the Materials Cloud three-dimensional crystals database, as copied in the data set Massive Atomic Diversity", "space_group": "Pc", "cell": {"a": 10.953, "b": 4.028, "c": 18.568, "beta": 123.77}, "sites": [["C", "2a", 0, 0.0478, 0], ["C", "2a", 0.0524, 0.2938, 0.1353], ["C", "2a", 0.0999, 0.1647, 0.0848], ["C", "2a", 0.5849, 0.3171, 0.0157], ["C", "2a", 0.6474, 0.1954, 0.9738], ["C", "2a", 0.6777, 0.4417, 0.1004], ["C", "2a", 0.8011, 0.1932, 0.0154], ["C", "2a", 0.8306, 0.4453, 0.1428], ["C", "2a", 0.8516, 0.0612, 0.9662], ["C", "2a", 0.8991, 0.3162, 0.1017], ["S", "2a", 0.5411, 0.04, 0.8691], ["S", "2a", 0.7208, 0.0831, 0.3628], ["Cl", "2a", 0.0549, 0.1126, 0.437], ["Cl", "2a", 0.1879, 0.4176, 0.238], ["Cl", "2a", 0.2827, 0.1458, 0.1243], ["Cl", "2a", 0.3979, 0.3097, 0.9625], ["Cl", "2a", 0.5973, 0.4082, 0.6506], ["Cl", "2a", 0.9273, 0.383, 0.7446]]}}, "values": {"formation_energy_eV_per_atom": -0.005, "energy_above_hull_meV_per_atom": 144, "cohesive_energy_eV_per_atom": 5.07, "band_gap_eV": 2.13, "gap_is_direct": true, "least_direct_gap_eV": 2.13, "density_g_per_cm3": 2.18, "volume_Å3_per_atom": 16.8, "magnetic_order": "none", "dimensions_of_bonding": 0, "is_polar": true, "nearest_neighbours_Å": {"C–C": 1.38, "C–Cl": 1.71, "C–S": 1.74}, "neighbours": {"C1, C2, C3, C4, C6 and C8": "2 C at 1.38 to 1.43 Å (119 to 122° apart) and 1 Cl at 1.71 to 1.72 Å", "C5 and C9": "2 C at 1.38 to 1.41 Å (120° apart) and 1 S at 1.74 Å", "C7 and C10": "3 C at 1.41 to 1.43 Å", "S1 and S2": "1 C at 1.74 Å and 1 S at 2.09 Å (C–S–S 95°)", "Cl1, Cl2, Cl3, Cl4, Cl5 and Cl6": "1 C at 1.71 to 1.72 Å"}, "lowest_mixture_of_other_formulas": [{"formula": "C", "share_of_atoms": 0.481}, {"formula": "C2Cl6", "space_group": "Pnma", "share_of_atoms": 0.296, "formation_energy_eV_per_atom": -0.301, "structure_is_from": "the Materials Project"}, {"formula": "S2Cl2", "space_group": "Fdd2", "share_of_atoms": 0.222, "formation_energy_eV_per_atom": -0.269, "structure_is_from": "the Materials Project"}], "energy_above_that_mixture_meV_per_atom": 144}, "notes_on_the_results": {"notes": ["DFT reaches this structure both by itself and after a learned potential has taken the relaxation's first steps. No distortion of lower symmetry was looked for, except any that an order of spins or orbitals brings, so the crystal may be unstable against one.", "The strongest bonds, judged by their lengths, form separate C₁₀S₂Cl₆ groups, and the shortest contact between those is C–Cl at 3.40 Å.", "The formation energy is relative to graphite, orthorhombic S₈ and Cl₂ molecules.", "No moments survive from a start with parallel spins.", "The band gap is direct, at Γ."]}, "run_times": {"relaxation_and_ground_state": ["The learned potential PET-MAD, first guess at the structure, which DFT may not use (36 atoms): 24 s on 4 vCPUs (AMD EPYC).", "r²SCAN+rVV10 single point, 2 runs (36 atoms, 16 k-points, spin-polarised): 12 to 25 s each on 16 vCPUs.", "r²SCAN+rVV10 relaxation, 4 runs (36 atoms): from 23 s (12 k-points, 6 steps) to 41 s (16 k-points, 8 steps) on 16 vCPUs (Intel Xeon), summing to 1.9 min.", "r²SCAN+rVV10 single point with band energies, 2 runs (36 atoms, 18 k-points): 20 s (bands at 17 k-points) and 46 s (bands at 52 k-points) on 16 vCPUs (Intel Xeon).", "Together these used 60 vCPU-minutes."]}}